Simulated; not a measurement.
{"material": "amorphous Al₂Sn₂O₇ on GaN", "family": "amorphous insulators on GaN and silicon carbide", "design": {"channel": "GaN", "host": "Al", "guest": "Sn", "share": 0.5, "nitrogen": 0}, "what": "one periodic stack of amorphous Al₂Sn₂O₇ and GaN(0001), with two interfaces", "formula": "Al22Ga120Sn22H18N120O86", "method": "Quenched from the melt with the learned potential PET-MAD, and partly relaxed in r²SCAN with the channel's inner planes held. The barriers use this stack's line-up, HSE06 edges for the channel, and dielectric-dependent PBE0 edges for the vibrating glass. The channel is two mirrored halves, whose backs are capped with hydrogen and face each other across a gap.", "check_against_measurements": {"summary": "Barriers for holes were compared with 18 photoemission values from three groups, mostly of simple oxides on GaN. A change of insulator within one group's values was 0.63 eV off, against 1.03 eV for predicting no change, but among the metal oxides alone it was hardly better than predicting no change. Barriers for electrons failed the same check (1.6 eV off, no better than no change), and oxynitrides, the interface's own dipole and the other properties are unchecked.", "properties": {"barrier for holes": {"bar": "missed, with an error in a change of 0.63 eV, where 0.5 was allowed and predicting no change gives 1.03", "least_change_taken_as_resolved": "0.65 eV"}}, "failed": {"barrier for electrons": "an error in a change of 1.63 eV, against a bar of 0.50 and 1.60 for predicting no change"}}, "known_limit": "Against 12 measured cases on GaN and SiC, ten of this method's conduction edges were within about 0.8 eV, as often high as low. MgO's was about 3 eV too low, and that of an oxide of Al and Ti 1.5 eV too high. So a change in the barrier for electrons between insulators was no better than predicting none.", "caveats": ["By our own rule, a cell is partly crystallised if its cations' strongest Bragg peak is over half a perfect crystal's. Glassy ones have 0.15 to 0.4 of it, and some lie between.", "The hybrid's gaps of these glasses can miss those of real films by about 2 eV either way. Silica's is 9.9 eV against a measured 8.9 (Afanas'ev and Stesmans, 2000), and MgO's barriers on GaN are 2.3 eV for holes and 0.1 for electrons, against a measured 1.2 and 2.8 (Supardan and colleagues, 2019)."], "against_photoemission": "This very pair wasn't compared. In the check's Al₂O₃ on GaN, the insulator's conduction edge over the channel's valence edge is 0.13 eV above the median of 3 series of measurements (whose values span 0.8 eV), and the barrier for holes is within 0.1 eV of the median of 2 series of measurements (whose values span 0.8 eV). In the check's Al₀.₆₄Ti₀.₃₆O₁.₆₈ on GaN, the insulator's conduction edge over the channel's valence edge is 1.55 eV above one group's measured value, and the barrier for holes is 0.66 eV above one group's measured value. This design may miss by another amount.", "quench_ps": 13.8, "partly_crystallised": false, "strongest_bragg_peak_of_the_cations": 0.263, "barriers_ev": {"electrons": -0.054, "holes": 1.238}, "r2scan_gap_at_one_k_point_ev": 2.11, "largest_force_left_ev_angstrom": 0.086, "structure_from_learned_potential": {"lattice_angstrom": [[9.567, 5.524, 0.0], [-9.567, 5.524, 0.0], [0.0, 0.0, 45.995]], "sites_fractional": [["Ga", 0.9952, 0.5015, 0.612], ["Ga", 0.1666, 0.8274, 0.6118], ["Ga", 0.0001, 0.9908, 0.6096], ["Ga", 0.1639, 0.3293, 0.6094], ["Ga", 0.3304, 0.6659, 0.6107], ["Ga", 0.335, 0.1692, 0.612], ["Ga", 0.4948, 0.4971, 0.6074], ["Ga", 0.6636, 0.8291, 0.6069], ["Ga", 0.5014, 0.9957, 0.6091], ["Ga", 0.6676, 0.3336, 0.6102], ["Ga", 0.8264, 0.6618, 0.612], ["Ga", 0.8335, 0.1627, 0.609], ["N", 0.1623, 0.6634, 0.5959], ["N", 0.3333, 0.9996, 0.5981], ["N", 0.1655, 0.1614, 0.5963], ["N", 0.3266, 0.497, 0.5957], ["N", 0.4983, 0.8305, 0.5943], ["N", 0.4998, 0.3315, 0.5957], ["N", 0.664, 0.6628, 0.5952], ["N", 0.8354, 0.9961, 0.5954], ["N", 0.6674, 0.1645, 0.5963], ["N", 0.8288, 0.5002, 0.5958], ["N", 0.9985, 0.825, 0.5974], ["N", 0.9977, 0.3327, 0.5972], ["Ga", 0.1658, 0.6662, 0.5541], ["Ga", 0.3328, 1.0, 0.5545], ["Ga", 0.1671, 0.1659, 0.5538], ["Ga", 0.3322, 0.5002, 0.5534], ["Ga", 0.4991, 0.8326, 0.5529], ["Ga", 0.5001, 0.3326, 0.5536], ["Ga", 0.6672, 0.666, 0.5531], ["Ga", 0.8341, 0.9997, 0.5531], ["Ga", 0.6668, 0.1667, 0.5537], ["Ga", 0.833, 0.5005, 0.554], ["Ga", 0.9998, 0.8314, 0.5543], ["Ga", 0.0, 0.3344, 0.5541], ["N", 0.0, 0.5, 0.5396], ["N", 0.1667, 0.8333, 0.5396], ["N", 0.0, 0.0, 0.5396], ["N", 0.1667, 0.3333, 0.5396], ["N", 0.3333, 0.6667, 0.5396], ["N", 0.3333, 0.1667, 0.5396], ["N", 0.5, 0.5, 0.5396], ["N", 0.6667, 0.8333, 0.5396], ["N", 0.5, 0.0, 0.5396], ["N", 0.6667, 0.3333, 0.5396], ["N", 0.8333, 0.6667, 0.5396], ["N", 0.8333, 0.1667, 0.5396], ["Ga", 0.0, 0.5, 0.4971], ["Ga", 0.1667, 0.8333, 0.4971], ["Ga", 0.0, 0.0, 0.4971], ["Ga", 0.1667, 0.3333, 0.4971], ["Ga", 0.3333, 0.6667, 0.4971], ["Ga", 0.3333, 0.1667, 0.4971], ["Ga", 0.5, 0.5, 0.4971], ["Ga", 0.6667, 0.8333, 0.4971], ["Ga", 0.5, 0.0, 0.4971], ["Ga", 0.6667, 0.3333, 0.4971], ["Ga", 0.8333, 0.6667, 0.4971], ["Ga", 0.8333, 0.1667, 0.4971], ["N", 0.1667, 0.6667, 0.4832], ["N", 0.3333, 1.0, 0.4832], ["N", 0.1667, 0.1667, 0.4832], ["N", 0.3333, 0.5, 0.4832], ["N", 0.5, 0.8333, 0.4832], ["N", 0.5, 0.3333, 0.4832], ["N", 0.6667, 0.6667, 0.4832], ["N", 0.8333, 1.0, 0.4832], ["N", 0.6667, 0.1667, 0.4832], ["N", 0.8333, 0.5, 0.4832], ["N", 0.0, 0.8333, 0.4832], ["N", 1.0, 0.3333, 0.4832], ["Ga", 0.1667, 0.6667, 0.4406], ["Ga", 0.3333, 1.0, 0.4406], ["Ga", 0.1667, 0.1667, 0.4406], ["Ga", 0.3333, 0.5, 0.4406], ["Ga", 0.5, 0.8333, 0.4406], ["Ga", 0.5, 0.3333, 0.4406], ["Ga", 0.6667, 0.6667, 0.4406], ["Ga", 0.8333, 1.0, 0.4406], ["Ga", 0.6667, 0.1667, 0.4406], ["Ga", 0.8333, 0.5, 0.4406], ["Ga", 0.0, 0.8333, 0.4406], ["Ga", 1.0, 0.3333, 0.4406], ["N", 0.0, 0.5, 0.4267], ["N", 0.1667, 0.8333, 0.4267], ["N", 0.0, 0.0, 0.4267], ["N", 0.1667, 0.3333, 0.4267], ["N", 0.3333, 0.6667, 0.4267], ["N", 0.3333, 0.1667, 0.4267], ["N", 0.5, 0.5, 0.4267], ["N", 0.6667, 0.8333, 0.4267], ["N", 0.5, 0.0, 0.4267], ["N", 0.6667, 0.3333, 0.4267], ["N", 0.8333, 0.6667, 0.4267], ["N", 0.8333, 0.1667, 0.4267], ["Ga", 0.0, 0.5, 0.3842], ["Ga", 0.1667, 0.8333, 0.3842], ["Ga", 0.0, 0.0, 0.3842], ["Ga", 0.1667, 0.3333, 0.3842], ["Ga", 0.3333, 0.6667, 0.3842], ["Ga", 0.3333, 0.1667, 0.3842], ["Ga", 0.5, 0.5, 0.3842], ["Ga", 0.6667, 0.8333, 0.3842], ["Ga", 0.5, 0.0, 0.3842], ["Ga", 0.6667, 0.3333, 0.3842], ["Ga", 0.8333, 0.6667, 0.3842], ["Ga", 0.8333, 0.1667, 0.3842], ["N", 0.1667, 0.6667, 0.3702], ["N", 0.3333, 1.0, 0.3702], ["N", 0.1667, 0.1667, 0.3702], ["N", 0.3333, 0.5, 0.3702], ["N", 0.5, 0.8333, 0.3702], ["N", 0.5, 0.3333, 0.3702], ["N", 0.6667, 0.6667, 0.3702], ["N", 0.8333, 1.0, 0.3702], ["N", 0.6667, 0.1667, 0.3702], ["N", 0.8333, 0.5, 0.3702], ["N", 0.0, 0.8333, 0.3702], ["N", 1.0, 0.3333, 0.3702], ["H", 0.3333, 1.0, 0.3481], ["H", 0.1667, 0.1667, 0.3481], ["H", 0.3333, 0.5, 0.3481], ["H", 0.5, 0.8333, 0.3481], ["H", 0.6667, 0.6667, 0.3481], ["H", 0.6667, 0.1667, 0.3481], ["H", 0.8333, 0.5, 0.3481], ["H", 0.0, 0.8333, 0.3481], ["H", 1.0, 0.3333, 0.3481], ["Ga", 0.9882, 0.4958, 0.001], ["Ga", 0.1638, 0.829, 0.0003], ["Ga", 0.9928, 0.9955, 0.001], ["Ga", 0.1643, 0.3316, 0.9996], ["Ga", 0.3319, 0.6704, 0.9991], ["Ga", 0.3292, 0.1649, 0.0014], ["Ga", 0.4993, 0.5043, 0.0017], ["Ga", 0.6636, 0.8337, 0.9999], ["Ga", 0.4989, 0.0007, 0.0013], ["Ga", 0.6611, 0.3297, 0.9992], ["Ga", 0.8325, 0.6643, 0.9966], ["Ga", 0.8352, 0.1666, 0.9981], ["N", 0.1596, 0.6604, 0.0138], ["N", 0.3304, 0.9984, 0.0142], ["N", 0.1622, 0.1638, 0.0138], ["N", 0.3283, 0.5008, 0.0137], ["N", 0.4991, 0.8343, 0.015], ["N", 0.4963, 0.3337, 0.0139], ["N", 0.6718, 0.6712, 0.0136], ["N", 0.8295, 0.0001, 0.0145], ["N", 0.6688, 0.1683, 0.0133], ["N", 0.8228, 0.4985, 0.0142], ["N", 0.9965, 0.8294, 0.0136], ["N", 0.9992, 0.3328, 0.0137], ["Ga", 0.166, 0.6656, 0.0562], ["Ga", 0.3328, 0.9993, 0.0566], ["Ga", 0.1658, 0.1664, 0.0564], ["Ga", 0.3321, 0.5004, 0.0562], ["Ga", 0.5003, 0.8332, 0.0566], ["Ga", 0.5003, 0.3337, 0.0565], ["Ga", 0.6691, 0.6684, 0.056], ["Ga", 0.8325, 0.0002, 0.0564], ["Ga", 0.6681, 0.1673, 0.056], ["Ga", 0.8317, 0.5005, 0.0563], ["Ga", 0.9989, 0.8319, 0.0559], ["Ga", 0.9998, 0.3329, 0.056], ["N", 0.0, 0.5, 0.0704], ["N", 0.1667, 0.8333, 0.0704], ["N", 0.0, 0.0, 0.0704], ["N", 0.1667, 0.3333, 0.0704], ["N", 0.3333, 0.6667, 0.0704], ["N", 0.3333, 0.1667, 0.0704], ["N", 0.5, 0.5, 0.0704], ["N", 0.6667, 0.8333, 0.0704], ["N", 0.5, 0.0, 0.0704], ["N", 0.6667, 0.3333, 0.0704], ["N", 0.8333, 0.6667, 0.0704], ["N", 0.8333, 0.1667, 0.0704], ["Ga", 0.0, 0.5, 0.1129], ["Ga", 0.1667, 0.8333, 0.1129], ["Ga", 0.0, 0.0, 0.1129], ["Ga", 0.1667, 0.3333, 0.1129], ["Ga", 0.3333, 0.6667, 0.1129], ["Ga", 0.3333, 0.1667, 0.1129], ["Ga", 0.5, 0.5, 0.1129], ["Ga", 0.6667, 0.8333, 0.1129], ["Ga", 0.5, 0.0, 0.1129], ["Ga", 0.6667, 0.3333, 0.1129], ["Ga", 0.8333, 0.6667, 0.1129], ["Ga", 0.8333, 0.1667, 0.1129], ["N", 0.1667, 0.6667, 0.1269], ["N", 0.3333, 1.0, 0.1269], ["N", 0.1667, 0.1667, 0.1269], ["N", 0.3333, 0.5, 0.1269], ["N", 0.5, 0.8333, 0.1269], ["N", 0.5, 0.3333, 0.1269], ["N", 0.6667, 0.6667, 0.1269], ["N", 0.8333, 1.0, 0.1269], ["N", 0.6667, 0.1667, 0.1269], ["N", 0.8333, 0.5, 0.1269], ["N", 0.0, 0.8333, 0.1269], ["N", 1.0, 0.3333, 0.1269], ["Ga", 0.1667, 0.6667, 0.1694], ["Ga", 0.3333, 1.0, 0.1694], ["Ga", 0.1667, 0.1667, 0.1694], ["Ga", 0.3333, 0.5, 0.1694], ["Ga", 0.5, 0.8333, 0.1694], ["Ga", 0.5, 0.3333, 0.1694], ["Ga", 0.6667, 0.6667, 0.1694], ["Ga", 0.8333, 1.0, 0.1694], ["Ga", 0.6667, 0.1667, 0.1694], ["Ga", 0.8333, 0.5, 0.1694], ["Ga", 0.0, 0.8333, 0.1694], ["Ga", 1.0, 0.3333, 0.1694], ["N", 0.0, 0.5, 0.1833], ["N", 0.1667, 0.8333, 0.1833], ["N", 0.0, 0.0, 0.1833], ["N", 0.1667, 0.3333, 0.1833], ["N", 0.3333, 0.6667, 0.1833], ["N", 0.3333, 0.1667, 0.1833], ["N", 0.5, 0.5, 0.1833], ["N", 0.6667, 0.8333, 0.1833], ["N", 0.5, 0.0, 0.1833], ["N", 0.6667, 0.3333, 0.1833], ["N", 0.8333, 0.6667, 0.1833], ["N", 0.8333, 0.1667, 0.1833], ["Ga", 0.0, 0.5, 0.2259], ["Ga", 0.1667, 0.8333, 0.2259], ["Ga", 0.0, 0.0, 0.2259], ["Ga", 0.1667, 0.3333, 0.2259], ["Ga", 0.3333, 0.6667, 0.2259], ["Ga", 0.3333, 0.1667, 0.2259], ["Ga", 0.5, 0.5, 0.2259], ["Ga", 0.6667, 0.8333, 0.2259], ["Ga", 0.5, 0.0, 0.2259], ["Ga", 0.6667, 0.3333, 0.2259], ["Ga", 0.8333, 0.6667, 0.2259], ["Ga", 0.8333, 0.1667, 0.2259], ["N", 0.1667, 0.6667, 0.2398], ["N", 0.3333, 1.0, 0.2398], ["N", 0.1667, 0.1667, 0.2398], ["N", 0.3333, 0.5, 0.2398], ["N", 0.5, 0.8333, 0.2398], ["N", 0.5, 0.3333, 0.2398], ["N", 0.6667, 0.6667, 0.2398], ["N", 0.8333, 1.0, 0.2398], ["N", 0.6667, 0.1667, 0.2398], ["N", 0.8333, 0.5, 0.2398], ["N", 0.0, 0.8333, 0.2398], ["N", 1.0, 0.3333, 0.2398], ["H", 0.3333, 1.0, 0.262], ["H", 0.1667, 0.1667, 0.262], ["H", 0.3333, 0.5, 0.262], ["H", 0.5, 0.8333, 0.262], ["H", 0.6667, 0.6667, 0.262], ["H", 0.6667, 0.1667, 0.262], ["H", 0.8333, 0.5, 0.262], ["H", 0.0, 0.8333, 0.262], ["H", 1.0, 0.3333, 0.262], ["O", 0.484, 0.3847, 0.6933], ["Al", 0.0844, 0.9344, 0.744], ["Sn", 0.0033, 0.8168, 0.677], ["O", 0.055, 0.9411, 0.8674], ["O", 0.2276, 0.1785, 0.7965], ["O", 0.1468, 0.0805, 0.9147], ["O", 0.279, 0.4052, 0.7012], ["O", 0.3964, 0.8276, 0.9145], ["O", 0.3276, 0.6973, 0.6484], ["O", 0.8959, 0.0908, 0.859], ["O", 0.7397, 0.2626, 0.794], ["O", 0.5064, 0.0271, 0.9608], ["O", 0.8366, 0.3452, 0.9136], ["O", 0.1352, 0.8256, 0.9087], ["O", 0.6707, 0.9581, 0.8063], ["O", 0.1403, 0.3441, 0.7596], ["O", 0.3453, 0.4691, 0.8028], ["O", 0.8568, 0.8897, 0.9134], ["Al", 0.8141, 0.995, 0.9394], ["O", 0.4824, 0.5166, 0.6471], ["Al", 0.2377, 0.228, 0.9384], ["O", 0.3653, 0.2221, 0.651], ["O", 0.9012, 0.6202, 0.6967], ["O", 0.4257, 0.0593, 0.6926], ["Sn", 0.2546, 0.5525, 0.7786], ["O", 0.4041, 0.007, 0.8071], ["Al", 0.6706, 0.98, 0.6629], ["Sn", 0.5368, 0.2508, 0.6794], ["Al", 0.3139, 0.8496, 0.8279], ["O", 0.1477, 0.8932, 0.7113], ["O", 0.6539, 0.8253, 0.6475], ["O", 0.9672, 0.5198, 0.6493], ["Sn", 0.8299, 0.6548, 0.7344], ["Sn", 0.5785, 0.0564, 0.7891], ["Al", 0.3796, 0.1975, 0.7742], ["O", 0.998, 0.1461, 0.6998], ["Sn", 0.3313, 0.3107, 0.8319], ["Sn", 0.9691, 0.7931, 0.836], ["O", 0.6634, 0.3559, 0.852], ["O", 0.2766, 0.1736, 0.8651], ["O", 0.414, 0.5955, 0.7479], ["Al", 0.8349, 0.9962, 0.8247], ["O", 0.5089, 0.5719, 0.9654], ["O", 0.1547, 0.313, 0.8471], ["O", 0.0213, 0.0515, 0.7521], ["Al", 0.4512, 0.4754, 0.722], ["O", 0.3683, 0.8054, 0.7039], ["O", 0.8022, 0.6941, 0.6518], ["Sn", 0.5214, 0.4989, 0.7816], ["O", 0.7075, 0.849, 0.8511], ["O", 0.3998, 0.3428, 0.7513], ["O", 0.9572, 0.9663, 0.9616], ["O", 0.3366, 0.1729, 0.9606], ["Al", 0.085, 0.1803, 0.7799], ["O", 0.127, 0.7722, 0.8178], ["Al", 0.004, 0.1408, 0.6622], ["O", 0.8202, 0.6901, 0.8674], ["O", 0.9836, 0.7704, 0.7624], ["Sn", 0.4748, 0.9647, 0.8824], ["O", 0.5384, 0.1747, 0.756], ["Sn", 0.7492, 0.2969, 0.747], ["Sn", 0.3547, 0.9544, 0.7291], ["Al", 0.0213, 0.3215, 0.8268], ["O", 0.4142, 0.0877, 0.9082], ["O", 0.4744, 0.4817, 0.8525], ["O", 0.6586, 0.8742, 0.9604], ["Sn", 0.0113, 0.3617, 0.9372], ["O", 0.8685, 0.5613, 0.8159], ["O", 0.7204, 0.3312, 0.7043], ["Al", 0.7529, 0.7996, 0.8833], ["O", 0.9141, 0.4376, 0.9642], ["O", 0.6651, 0.4666, 0.9124], ["O", 0.9974, 0.4284, 0.7024], ["O", 0.2644, 0.0292, 0.7562], ["Al", 0.7835, 0.4431, 0.9381], ["O", 0.8379, 0.121, 0.6494], ["Al", 0.6265, 0.667, 0.6641], ["O", 0.3003, 0.9319, 0.8614], ["Sn", 0.8083, 0.191, 0.8841], ["O", 0.8936, 0.3305, 0.8477], ["O", 0.7007, 0.8465, 0.7496], ["O", 0.4911, 0.3236, 0.8027], ["Sn", 0.8435, 0.0078, 0.7285], ["O", 0.8449, 0.644, 0.9547], ["O", 0.1375, 0.5578, 0.9269], ["Al", 0.7851, 0.3764, 0.8266], ["O", 0.4302, 0.8108, 0.8519], ["Al", 0.4753, 0.1537, 0.9434], ["O", 0.692, 0.0131, 0.9132], ["O", 0.9583, 0.1674, 0.8047], ["Al", 0.3423, 0.3636, 0.6677], ["O", 0.5546, 0.6515, 0.6991], ["O", 0.4911, 0.9207, 0.7526], ["O", 0.6842, 0.3336, 0.6498], ["Al", 0.5122, 0.8803, 0.9447], ["O", 0.8952, 0.8481, 0.7117], ["O", 0.5175, 0.98, 0.6497], ["Sn", 0.5266, 0.786, 0.7262], ["O", 0.9969, 0.2281, 0.9048], ["O", 0.1577, 0.3105, 0.9589], ["Al", 0.2209, 0.7374, 0.9335], ["Al", 0.3443, 0.8407, 0.6667], ["O", 0.3644, 0.7319, 0.8026], ["O", 0.3528, 0.3577, 0.9153], ["Al", 0.2299, 0.0018, 0.887], ["Sn", 0.6445, 0.501, 0.8692], ["O", 0.1787, 0.8417, 0.6532], ["O", 0.1599, 0.2938, 0.6498], ["O", 0.8573, 0.5003, 0.7553], ["O", 0.0095, 0.9886, 0.6513], ["O", 0.678, 0.9617, 0.7001], ["Sn", 0.5227, 0.5205, 0.9269], ["O", 0.6275, 0.3148, 0.9582], ["O", 0.6358, 0.1037, 0.8611], ["O", 0.3527, 0.7443, 0.9628], ["O", 0.9228, 0.9089, 0.8124], ["O", 0.6308, 0.6698, 0.8036], ["Sn", 0.5378, 0.7572, 0.8249], ["Sn", 0.0882, 0.3392, 0.7185], ["Sn", 0.0191, 0.6185, 0.7857], ["O", 0.0759, 0.473, 0.8042], ["O", 0.8701, 0.1624, 0.9586], ["O", 0.1453, 0.8139, 0.9608], ["O", 0.6321, 0.5477, 0.7432], ["O", 0.5966, 0.6584, 0.8961], ["Sn", 0.0835, 0.1438, 0.8762], ["Al", 0.881, 0.4564, 0.6821], ["O", 0.1666, 0.6471, 0.7574], ["Sn", 0.9999, 0.8424, 0.9355], ["O", 0.8536, 0.1927, 0.7415]]}, "structure_after_r2scan": {"lattice_angstrom": [[9.567, 5.524, 0.0], [-9.567, 5.524, 0.0], [0.0, 0.0, 45.995]], "sites_fractional": [["Ga", 0.9952, 0.4979, 0.6135], ["Ga", 0.1683, 0.8276, 0.6122], ["Ga", 0.0017, 0.9927, 0.61], ["Ga", 0.1665, 0.3303, 0.6097], ["Ga", 0.3319, 0.6703, 0.611], ["Ga", 0.3359, 0.1672, 0.6115], ["Ga", 0.4967, 0.4973, 0.6071], ["Ga", 0.6649, 0.8297, 0.6066], ["Ga", 0.5047, 0.9969, 0.6093], ["Ga", 0.6665, 0.3317, 0.6109], ["Ga", 0.8289, 0.6642, 0.611], ["Ga", 0.8355, 0.1637, 0.6088], ["N", 0.1603, 0.6613, 0.5965], ["N", 0.3353, 0.9984, 0.5981], ["N", 0.1672, 0.1623, 0.5963], ["N", 0.3288, 0.4998, 0.5963], ["N", 0.5007, 0.8321, 0.5942], ["N", 0.5003, 0.3312, 0.5956], ["N", 0.6653, 0.6634, 0.5949], ["N", 0.8368, 0.9964, 0.5954], ["N", 0.6698, 0.1657, 0.5962], ["N", 0.8308, 0.4996, 0.597], ["N", 0.001, 0.8277, 0.5973], ["N", 0.0002, 0.3326, 0.5973], ["Ga", 0.1651, 0.6656, 0.5544], ["Ga", 0.3332, 0.9997, 0.5545], ["Ga", 0.1671, 0.1661, 0.5538], ["Ga", 0.3321, 0.5007, 0.5537], ["Ga", 0.4993, 0.833, 0.5528], ["Ga", 0.5003, 0.3325, 0.5535], ["Ga", 0.6672, 0.6661, 0.5528], ["Ga", 0.8344, 0.9999, 0.5531], ["Ga", 0.667, 0.1668, 0.5536], ["Ga", 0.8335, 0.5002, 0.5545], ["Ga", 0.0004, 0.8322, 0.5542], ["Ga", 0.0004, 0.3345, 0.5542], ["N", 0.0, 0.5, 0.5396], ["N", 0.1667, 0.8333, 0.5396], ["N", 0.0, 0.0, 0.5396], ["N", 0.1667, 0.3333, 0.5396], ["N", 0.3333, 0.6667, 0.5396], ["N", 0.3333, 0.1667, 0.5396], ["N", 0.5, 0.5, 0.5396], ["N", 0.6667, 0.8333, 0.5396], ["N", 0.5, 0.0, 0.5396], ["N", 0.6667, 0.3333, 0.5396], ["N", 0.8333, 0.6667, 0.5396], ["N", 0.8333, 0.1667, 0.5396], ["Ga", 0.0, 0.5, 0.4971], ["Ga", 0.1667, 0.8333, 0.4971], ["Ga", 0.0, 0.0, 0.4971], ["Ga", 0.1667, 0.3333, 0.4971], ["Ga", 0.3333, 0.6667, 0.4971], ["Ga", 0.3333, 0.1667, 0.4971], ["Ga", 0.5, 0.5, 0.4971], ["Ga", 0.6667, 0.8333, 0.4971], ["Ga", 0.5, 0.0, 0.4971], ["Ga", 0.6667, 0.3333, 0.4971], ["Ga", 0.8333, 0.6667, 0.4971], ["Ga", 0.8333, 0.1667, 0.4971], ["N", 0.1667, 0.6667, 0.4832], ["N", 0.3333, 1.0, 0.4832], ["N", 0.1667, 0.1667, 0.4832], ["N", 0.3333, 0.5, 0.4832], ["N", 0.5, 0.8333, 0.4832], ["N", 0.5, 0.3333, 0.4832], ["N", 0.6667, 0.6667, 0.4832], ["N", 0.8333, 1.0, 0.4832], ["N", 0.6667, 0.1667, 0.4832], ["N", 0.8333, 0.5, 0.4832], ["N", 0.0, 0.8333, 0.4832], ["N", 1.0, 0.3333, 0.4832], ["Ga", 0.1667, 0.6667, 0.4406], ["Ga", 0.3333, 1.0, 0.4406], ["Ga", 0.1667, 0.1667, 0.4406], ["Ga", 0.3333, 0.5, 0.4406], ["Ga", 0.5, 0.8333, 0.4406], ["Ga", 0.5, 0.3333, 0.4406], ["Ga", 0.6667, 0.6667, 0.4406], ["Ga", 0.8333, 1.0, 0.4406], ["Ga", 0.6667, 0.1667, 0.4406], ["Ga", 0.8333, 0.5, 0.4406], ["Ga", 0.0, 0.8333, 0.4406], ["Ga", 1.0, 0.3333, 0.4406], ["N", 0.0, 0.5, 0.4267], ["N", 0.1667, 0.8333, 0.4267], ["N", 0.0, 0.0, 0.4267], ["N", 0.1667, 0.3333, 0.4267], ["N", 0.3333, 0.6667, 0.4267], ["N", 0.3333, 0.1667, 0.4267], ["N", 0.5, 0.5, 0.4267], ["N", 0.6667, 0.8333, 0.4267], ["N", 0.5, 0.0, 0.4267], ["N", 0.6667, 0.3333, 0.4267], ["N", 0.8333, 0.6667, 0.4267], ["N", 0.8333, 0.1667, 0.4267], ["Ga", 0.0, 0.5, 0.3842], ["Ga", 0.1667, 0.8333, 0.3842], ["Ga", 0.0, 0.0, 0.3842], ["Ga", 0.1667, 0.3333, 0.3842], ["Ga", 0.3333, 0.6667, 0.3842], ["Ga", 0.3333, 0.1667, 0.3842], ["Ga", 0.5, 0.5, 0.3842], ["Ga", 0.6667, 0.8333, 0.3842], ["Ga", 0.5, 0.0, 0.3842], ["Ga", 0.6667, 0.3333, 0.3842], ["Ga", 0.8333, 0.6667, 0.3842], ["Ga", 0.8333, 0.1667, 0.3842], ["N", 0.1667, 0.6667, 0.3702], ["N", 0.3333, 1.0, 0.3702], ["N", 0.1667, 0.1667, 0.3702], ["N", 0.3333, 0.5, 0.3702], ["N", 0.5, 0.8333, 0.3702], ["N", 0.5, 0.3333, 0.3702], ["N", 0.6667, 0.6667, 0.3702], ["N", 0.8333, 1.0, 0.3702], ["N", 0.6667, 0.1667, 0.3702], ["N", 0.8333, 0.5, 0.3702], ["N", 0.0, 0.8333, 0.3702], ["N", 1.0, 0.3333, 0.3702], ["H", 0.3333, 1.0, 0.3481], ["H", 0.1667, 0.1667, 0.3481], ["H", 0.3333, 0.5, 0.3481], ["H", 0.5, 0.8333, 0.3481], ["H", 0.6667, 0.6667, 0.3481], ["H", 0.6667, 0.1667, 0.3481], ["H", 0.8333, 0.5, 0.3481], ["H", 0.0, 0.8333, 0.3481], ["H", 1.0, 0.3333, 0.3481], ["Ga", 0.9912, 0.4982, 0.001], ["Ga", 0.1664, 0.8317, 0.0001], ["Ga", 0.9957, 0.9978, 0.0009], ["Ga", 0.1677, 0.3344, 0.9994], ["Ga", 0.3337, 0.673, 0.9994], ["Ga", 0.3322, 0.1681, 0.0013], ["Ga", 0.5029, 0.5081, 0.0014], ["Ga", 0.6668, 0.8369, 0.9995], ["Ga", 0.5021, 0.0049, 0.0017], ["Ga", 0.6645, 0.3335, 0.9992], ["Ga", 0.8362, 0.6677, 0.9965], ["Ga", 0.8393, 0.1697, 0.9977], ["N", 0.1621, 0.6633, 0.0138], ["N", 0.3328, 0.0013, 0.0141], ["N", 0.1649, 0.1665, 0.0136], ["N", 0.3319, 0.5038, 0.0135], ["N", 0.502, 0.8373, 0.0147], ["N", 0.4995, 0.337, 0.0137], ["N", 0.6751, 0.6746, 0.0134], ["N", 0.8323, 0.0027, 0.0142], ["N", 0.6726, 0.1718, 0.0132], ["N", 0.8261, 0.5013, 0.014], ["N", 0.9993, 0.8319, 0.0135], ["N", 0.0023, 0.3353, 0.0136], ["Ga", 0.1662, 0.666, 0.0562], ["Ga", 0.3329, 0.9997, 0.0566], ["Ga", 0.1661, 0.1667, 0.0563], ["Ga", 0.3325, 0.5006, 0.0561], ["Ga", 0.5007, 0.8336, 0.0566], ["Ga", 0.5006, 0.3342, 0.0564], ["Ga", 0.6696, 0.669, 0.0559], ["Ga", 0.8327, 0.0005, 0.0562], ["Ga", 0.6687, 0.168, 0.0559], ["Ga", 0.8319, 0.5008, 0.0562], ["Ga", 0.999, 0.8321, 0.0559], ["Ga", 0.0002, 0.3331, 0.056], ["N", 0.0, 0.5, 0.0704], ["N", 0.1667, 0.8333, 0.0704], ["N", 0.0, 0.0, 0.0704], ["N", 0.1667, 0.3333, 0.0704], ["N", 0.3333, 0.6667, 0.0704], ["N", 0.3333, 0.1667, 0.0704], ["N", 0.5, 0.5, 0.0704], ["N", 0.6667, 0.8333, 0.0704], ["N", 0.5, 0.0, 0.0704], ["N", 0.6667, 0.3333, 0.0704], ["N", 0.8333, 0.6667, 0.0704], ["N", 0.8333, 0.1667, 0.0704], ["Ga", 0.0, 0.5, 0.1129], ["Ga", 0.1667, 0.8333, 0.1129], ["Ga", 0.0, 0.0, 0.1129], ["Ga", 0.1667, 0.3333, 0.1129], ["Ga", 0.3333, 0.6667, 0.1129], ["Ga", 0.3333, 0.1667, 0.1129], ["Ga", 0.5, 0.5, 0.1129], ["Ga", 0.6667, 0.8333, 0.1129], ["Ga", 0.5, 0.0, 0.1129], ["Ga", 0.6667, 0.3333, 0.1129], ["Ga", 0.8333, 0.6667, 0.1129], ["Ga", 0.8333, 0.1667, 0.1129], ["N", 0.1667, 0.6667, 0.1269], ["N", 0.3333, 1.0, 0.1269], ["N", 0.1667, 0.1667, 0.1269], ["N", 0.3333, 0.5, 0.1269], ["N", 0.5, 0.8333, 0.1269], ["N", 0.5, 0.3333, 0.1269], ["N", 0.6667, 0.6667, 0.1269], ["N", 0.8333, 1.0, 0.1269], ["N", 0.6667, 0.1667, 0.1269], ["N", 0.8333, 0.5, 0.1269], ["N", 0.0, 0.8333, 0.1269], ["N", 1.0, 0.3333, 0.1269], ["Ga", 0.1667, 0.6667, 0.1694], ["Ga", 0.3333, 1.0, 0.1694], ["Ga", 0.1667, 0.1667, 0.1694], ["Ga", 0.3333, 0.5, 0.1694], ["Ga", 0.5, 0.8333, 0.1694], ["Ga", 0.5, 0.3333, 0.1694], ["Ga", 0.6667, 0.6667, 0.1694], ["Ga", 0.8333, 1.0, 0.1694], ["Ga", 0.6667, 0.1667, 0.1694], ["Ga", 0.8333, 0.5, 0.1694], ["Ga", 0.0, 0.8333, 0.1694], ["Ga", 1.0, 0.3333, 0.1694], ["N", 0.0, 0.5, 0.1833], ["N", 0.1667, 0.8333, 0.1833], ["N", 0.0, 0.0, 0.1833], ["N", 0.1667, 0.3333, 0.1833], ["N", 0.3333, 0.6667, 0.1833], ["N", 0.3333, 0.1667, 0.1833], ["N", 0.5, 0.5, 0.1833], ["N", 0.6667, 0.8333, 0.1833], ["N", 0.5, 0.0, 0.1833], ["N", 0.6667, 0.3333, 0.1833], ["N", 0.8333, 0.6667, 0.1833], ["N", 0.8333, 0.1667, 0.1833], ["Ga", 0.0, 0.5, 0.2259], ["Ga", 0.1667, 0.8333, 0.2259], ["Ga", 0.0, 0.0, 0.2259], ["Ga", 0.1667, 0.3333, 0.2259], ["Ga", 0.3333, 0.6667, 0.2259], ["Ga", 0.3333, 0.1667, 0.2259], ["Ga", 0.5, 0.5, 0.2259], ["Ga", 0.6667, 0.8333, 0.2259], ["Ga", 0.5, 0.0, 0.2259], ["Ga", 0.6667, 0.3333, 0.2259], ["Ga", 0.8333, 0.6667, 0.2259], ["Ga", 0.8333, 0.1667, 0.2259], ["N", 0.1667, 0.6667, 0.2398], ["N", 0.3333, 1.0, 0.2398], ["N", 0.1667, 0.1667, 0.2398], ["N", 0.3333, 0.5, 0.2398], ["N", 0.5, 0.8333, 0.2398], ["N", 0.5, 0.3333, 0.2398], ["N", 0.6667, 0.6667, 0.2398], ["N", 0.8333, 1.0, 0.2398], ["N", 0.6667, 0.1667, 0.2398], ["N", 0.8333, 0.5, 0.2398], ["N", 0.0, 0.8333, 0.2398], ["N", 1.0, 0.3333, 0.2398], ["H", 0.3333, 1.0, 0.262], ["H", 0.1667, 0.1667, 0.262], ["H", 0.3333, 0.5, 0.262], ["H", 0.5, 0.8333, 0.262], ["H", 0.6667, 0.6667, 0.262], ["H", 0.6667, 0.1667, 0.262], ["H", 0.8333, 0.5, 0.262], ["H", 0.0, 0.8333, 0.262], ["H", 1.0, 0.3333, 0.262], ["O", 0.4826, 0.3659, 0.6934], ["Al", 0.0954, 0.9474, 0.7439], ["Sn", 0.0042, 0.8177, 0.6768], ["O", 0.0709, 0.9553, 0.8667], ["O", 0.2413, 0.1836, 0.7954], ["O", 0.1583, 0.0933, 0.9139], ["O", 0.2984, 0.4191, 0.6988], ["O", 0.4061, 0.8375, 0.9143], ["O", 0.3356, 0.7233, 0.6475], ["O", 0.9124, 0.105, 0.8577], ["O", 0.7612, 0.2877, 0.7936], ["O", 0.5088, 0.0305, 0.961], ["O", 0.847, 0.3529, 0.913], ["O", 0.1466, 0.8373, 0.9082], ["O", 0.6914, 0.9716, 0.805], ["O", 0.1455, 0.3584, 0.7571], ["O", 0.3461, 0.4707, 0.8007], ["O", 0.8662, 0.897, 0.9132], ["Al", 0.8194, 0.0015, 0.9387], ["O", 0.4896, 0.5131, 0.6471], ["Al", 0.2486, 0.2389, 0.938], ["O", 0.3626, 0.2094, 0.651], ["O", 0.897, 0.6201, 0.6967], ["O", 0.4111, 0.0285, 0.6937], ["Sn", 0.2718, 0.5724, 0.7772], ["O", 0.4354, 0.0232, 0.804], ["Al", 0.6786, 0.9818, 0.6625], ["Sn", 0.5304, 0.225, 0.6803], ["Al", 0.3378, 0.8736, 0.8264], ["O", 0.1424, 0.8788, 0.7125], ["O", 0.6552, 0.8238, 0.6474], ["O", 0.9709, 0.4861, 0.6521], ["Sn", 0.8345, 0.6731, 0.7344], ["Sn", 0.6101, 0.0723, 0.7837], ["Al", 0.3982, 0.1985, 0.7733], ["O", 0.9975, 0.1653, 0.7004], ["Sn", 0.3438, 0.319, 0.8308], ["Sn", 0.9862, 0.8075, 0.8357], ["O", 0.6822, 0.3738, 0.8513], ["O", 0.2914, 0.1879, 0.8647], ["O", 0.4218, 0.5993, 0.7463], ["Al", 0.8547, 0.0115, 0.8235], ["O", 0.5161, 0.5759, 0.9649], ["O", 0.1699, 0.3273, 0.8457], ["O", 0.0347, 0.0675, 0.7507], ["Al", 0.4669, 0.4725, 0.7211], ["O", 0.3687, 0.7848, 0.7034], ["O", 0.8082, 0.6956, 0.6509], ["Sn", 0.525, 0.5022, 0.7809], ["O", 0.7246, 0.8613, 0.85], ["O", 0.4045, 0.3439, 0.7507], ["O", 0.9619, 0.9696, 0.9615], ["O", 0.343, 0.1788, 0.9604], ["Al", 0.107, 0.1989, 0.7784], ["O", 0.1489, 0.7949, 0.8162], ["Al", 0.0076, 0.1447, 0.6628], ["O", 0.8357, 0.7038, 0.8669], ["O", 0.9885, 0.787, 0.7629], ["Sn", 0.4918, 0.9782, 0.8823], ["O", 0.5556, 0.1941, 0.7562], ["Sn", 0.7645, 0.3185, 0.7473], ["Sn", 0.3257, 0.9011, 0.7325], ["Al", 0.0395, 0.3402, 0.8249], ["O", 0.4248, 0.097, 0.9081], ["O", 0.4877, 0.493, 0.8507], ["O", 0.6618, 0.8814, 0.9597], ["Sn", 0.0208, 0.3703, 0.9366], ["O", 0.89, 0.5838, 0.8164], ["O", 0.7197, 0.324, 0.7042], ["Al", 0.7659, 0.8108, 0.8825], ["O", 0.9232, 0.4448, 0.9637], ["O", 0.6781, 0.475, 0.9115], ["O", 0.9797, 0.4215, 0.7115], ["O", 0.2748, 0.0285, 0.7552], ["Al", 0.7919, 0.4477, 0.9377], ["O", 0.8434, 0.1228, 0.6492], ["Al", 0.6348, 0.6663, 0.6632], ["O", 0.3197, 0.9502, 0.8604], ["Sn", 0.8246, 0.2042, 0.8825], ["O", 0.9136, 0.3488, 0.8465], ["O", 0.715, 0.8389, 0.7477], ["O", 0.5024, 0.3327, 0.8022], ["Sn", 0.8488, 0.018, 0.7298], ["O", 0.8505, 0.6494, 0.9545], ["O", 0.1425, 0.5664, 0.9256], ["Al", 0.8032, 0.3947, 0.8259], ["O", 0.4506, 0.8305, 0.8506], ["Al", 0.482, 0.1601, 0.9434], ["O", 0.7125, 0.0275, 0.9107], ["O", 0.9795, 0.1857, 0.8031], ["Al", 0.353, 0.3577, 0.6667], ["O", 0.5711, 0.648, 0.6988], ["O", 0.5, 0.9178, 0.7509], ["O", 0.6735, 0.3245, 0.6503], ["Al", 0.5089, 0.8795, 0.9461], ["O", 0.9057, 0.8611, 0.7103], ["O", 0.5326, 0.9955, 0.6501], ["Sn", 0.5398, 0.7868, 0.7247], ["O", 0.0148, 0.2462, 0.9033], ["O", 0.1661, 0.3188, 0.9586], ["Al", 0.2264, 0.7457, 0.9325], ["Al", 0.3573, 0.8626, 0.6689], ["O", 0.3807, 0.7434, 0.8019], ["O", 0.3665, 0.369, 0.9154], ["Al", 0.2443, 0.0146, 0.8864], ["Sn", 0.658, 0.5156, 0.8682], ["O", 0.1743, 0.8426, 0.6535], ["O", 0.166, 0.2951, 0.6504], ["O", 0.8746, 0.5232, 0.7549], ["O", 0.0105, 0.9919, 0.652], ["O", 0.6883, 0.961, 0.6994], ["Sn", 0.5388, 0.5296, 0.9265], ["O", 0.6348, 0.3204, 0.9579], ["O", 0.6492, 0.1223, 0.8609], ["O", 0.352, 0.7448, 0.9627], ["O", 0.9401, 0.9221, 0.8116], ["O", 0.6363, 0.6769, 0.8016], ["Sn", 0.5567, 0.7746, 0.8238], ["Sn", 0.1159, 0.3647, 0.7152], ["Sn", 0.0348, 0.6428, 0.7848], ["O", 0.0907, 0.4938, 0.8008], ["O", 0.8785, 0.1683, 0.9582], ["O", 0.1499, 0.8192, 0.9605], ["O", 0.6394, 0.5422, 0.743], ["O", 0.61, 0.6669, 0.8953], ["Sn", 0.0991, 0.1592, 0.8754], ["Al", 0.8796, 0.4537, 0.6843], ["O", 0.1974, 0.6942, 0.7566], ["Sn", 0.0074, 0.8496, 0.935], ["O", 0.7904, 0.1486, 0.7493]]}, "definitions": "The barrier for holes is the channel's valence edge less the insulator's, and that for electrons is the insulator's conduction edge less the channel's. By our own rule, the glass's valence edge passes over one filled level for every 20 anions, which in oxides usually puts it 0.2 to 0.7 eV under the highest, and with nitrogen can put it further. Its conduction edge passes over up to as many empty levels that are spread over fewer than ten atoms.", "run_times": ["r²SCAN and HSE06 on the channel's crystal (4 atoms): 11 s on 16 vCPUs (Intel Xeon).", "melt, quench and vibrations of the glass with PET-MAD, 6 runs (121 atoms): 2,527 to 3,013 s each on 4 vCPUs (AMD EPYC).", "r²SCAN relaxation of the glass in the DFT code, 6 runs (121 atoms): 102 to 208 s each on 16 vCPUs (AMD EPYC, Intel Xeon).", "levels of the glass in the DFT code, once with HSE06 and twice with dielectric-dependent PBE0, 6 runs (121 atoms): 276 to 430 s each on 16 vCPUs (AMD EPYC, Intel Xeon).", "melt and quench of the insulator on the channel with PET-MAD, 10 runs (298 atoms): 1,050 to 1,545 s each on 16 vCPUs (AMD EPYC).", "r²SCAN relaxation of the stack in the DFT code, 10 runs (388 atoms): 325 to 689 s each on 16 vCPUs (AMD EPYC, Intel Xeon)."]}